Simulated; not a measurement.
{"formula": "C12H14Cl2O4", "space_group": "C2/c", "property": "effective masses", "method": {"name": "r²SCAN+rVV10 without spin–orbit coupling or phonons, as the bare bands' conductivity masses, averaged over each edge's carriers at 300 K", "program": "The DFT code and BoltzTraP2 26.3.1"}, "notes": ["A carrier's mass is the harmonic mean over directions.", "The distance to the next band is the least at one k-point, among the states within 0.1 eV of the edge.", "A density-of-states mass gives the effective density of states at 300 K, and can lie under the conductivity mass where a band isn't parabolic.", "Values are capped at 50 mₑ. A heavier mass is only rough, and the interpolation's noise can make it far too light.", "Coordinates of k are in the reciprocal axes of the conventional cell."], "caution": "The crystal's structure or ground state is in some doubt; see the notes after the results.", "structure": {"cell": {"a": 9.629, "b": 14.853, "c": 9.802, "beta": 112.91}, "sites": [["C", "8f", 0.0036, 0.0953, 0.4741], ["C", "8f", 0.0877, 0.0591, 0.9494], ["C", "8f", 0.0983, 0.0305, 0.4288], ["C", "8f", 0.1228, 0.3771, 0.4214], ["C", "8f", 0.1236, 0.3574, 0.6759], ["C", "8f", 0.2167, 0.3613, 0.5834], ["H", "8f", 0.0423, 0.3222, 0.3802], ["H", "8f", 0.0602, 0.4402, 0.407], ["H", "8f", 0.0445, 0.3014, 0.6379], ["H", "8f", 0.0593, 0.4196, 0.6635], ["H", "8f", 0.191, 0.3799, 0.3548], ["H", "8f", 0.1939, 0.3472, 0.7926], ["H", "8f", 0.2126, 0.1982, 0.3993], ["O", "8f", 0, 0.1747, 0.4415], ["O", "8f", 0.1816, 0.0603, 0.3581], ["Cl", "8f", 0.1898, 0.1354, 0.8949]], "relaxed_in": "r²SCAN+rVV10", "starting_structure": "a measured one from the Crystallography Open Database"}, "values": {"electron_mass_mₑ": 11, "electron_masses_by_direction_mₑ": {"along c": 3.6, "along b": "over 50", "normal to the bc plane": "over 50"}, "electron_density_of_states_mass_mₑ": 13, "effective_density_of_conduction_states_at_300_K_per_cm3": 1.2e+21, "conduction_bottom_at": "Γ", "distance_to_the_next_conduction_band_eV": 0.01, "hole_mass_mₑ": 14, "hole_masses_by_direction_mₑ": {"at 14° from [101]": 8.9, "at 13° from [10−1]": 11, "along b": "over 50"}, "hole_density_of_states_mass_mₑ": 12, "effective_density_of_valence_states_at_300_K_per_cm3": 9.8e+20, "valence_top_at": "near k = (0.48, 0, 0.1)", "distance_to_the_next_valence_band_eV": 0.0}, "ground_state": {"method": "r²SCAN+rVV10", "program": "dft", "energy_above_hull_meV_per_atom": 267, "magnetic_order": "none"}, "notes_on_the_results": {"notes": ["The conduction band comes within 0.02 eV of its bottom at the zone-boundary point k = (0.5, 0.5, 0) too.", "Electrons, whose edge lies at Γ: 3.64 mₑ along c, 1700 along b and 2500 normal to the bc plane, with a harmonic mean of 10.9. Their band comes within 0.02 eV of that edge at the zone-boundary point k = (0.5, 0.5, 0), where the gap counts as direct. Their density-of-states mass, with all bands and valleys, is 13.4 mₑ. At the edge's own wavevector, the next band lies 0.22 eV higher. Among the states within 0.1 eV of the edge, that vertical distance falls to about 0.01 eV.", "The valence band comes within 0.02 eV of its top at the zone-boundary point k = (0.5, 0.5, 0) too.", "Holes, whose edge lies at a point near k = (0.48, 0, 0.1): 8.87 mₑ at 14° from [101], 10.7 at 13° from [10−1] and 100 along b, with a harmonic mean of 13.9. Their band comes within 0.02 eV of that edge at the zone-boundary point k = (0.5, 0.5, 0), where the gap counts as direct. Their density-of-states mass, with all bands and valleys, is 11.5 mₑ. At the edge's own wavevector, the next band lies 0.15 eV lower. Among the states within 0.1 eV of the edge, that vertical distance falls to zero.", "The remaining notes are on the crystal's structure and ground state.", "Its volume ends 8% smaller and its cell's a ends 6% shorter than in the measured structure from which it began. The calculation leaves out thermal and zero-point expansion.", "In our tests on crystals of molecules, so narrow a gap in r²SCAN+rVV10 was typically 25 to 40% narrower than HSE06's, which may itself be too narrow."], "on_the_method": {"known_error": "We have no test on crystals of molecules or on bands as narrow as its electrons' and holes', whose masses depend strongly on the functional, and whose real carriers often hop as small polarons."}}, "run_times": {"this_property": ["r²SCAN+rVV10 single point with band energies, 6 runs (64 atoms, 3×3×3 k-mesh): from 9 s (bands at 1 k-point) to 60 s (bands at 320 k-points) on 16 vCPUs, summing to 3.6 min.", "BoltzTraP2, band interpolation and Boltzmann transport (64 atoms, 5 bands, 399 irreducible k-points): 4 s on 4 vCPUs (AMD EPYC).", "Together these used 59 vCPU-minutes."]}}